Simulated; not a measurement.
{"formula": "Rb3CaZn2F9", "space_group": "P-3m1", "property": "band gap", "method": {"name": "HSE06, without phonons or spin–orbit coupling, but for the values that name the coupling", "program": "dft"}, "structure": {"cell": {"a": 5.953, "c": 7.316}, "sites": [["Rb", "1a", 0, 0, 0], ["Rb", "2d", "1/3", "2/3", 0.3269], ["Ca", "1b", 0, 0, 0.5], ["Zn", "2d", "1/3", "2/3", 0.8418], ["F", "3e", 0.5, 0, 0], ["F", "6i", 0.1744, 0.8256, 0.679]], "relaxed_in": "r²SCAN", "starting_structure": "a calculated one from the Alexandria database"}, "values": {"band_gap_eV": 7.35, "gap_type": "direct", "valence_top_at": "Γ", "conduction_bottom_at": "Γ", "least_direct_gap_eV": 7.35, "band_gap_with_spin_orbit_eV": 7.34}, "ground_state": {"method": "r²SCAN", "program": "dft", "energy_above_hull_meV_per_atom": 2, "band_gap_eV": 5.68, "magnetic_order": "none"}, "notes_on_the_results": {"notes": ["The valence bands are as high at L, to within 0.01 eV.", "The gap with spin–orbit coupling is HSE06's, less the 0.01 eV that the coupling takes from the gap in r²SCAN on this structure."], "on_the_method": {"known_error": "In our tests on 19 halides to which it gave over 6 eV, HSE06 was 2 eV narrower than the measured gap on average."}}, "run_times": {"this_property": ["HSE06 single point with band energies (15 atoms, 36 k-points, bands at 3 k-points): 31 s on 16 vCPUs (Intel Xeon).", "r²SCAN+SOC single point with band energies (15 atoms, 4×4×4 k-mesh, with a search for the band edges over many further k-points): 12 s on 16 vCPUs (Intel Xeon).", "Together these used 11 vCPU-minutes.", "Of these, the runs added for a study of the band edges with spin–orbit coupling (methods run: r²SCAN+SOC) used 3.2 vCPU-minutes.", "A calculation may also rest on runs that weren't added for it."]}}